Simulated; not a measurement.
{"formula": "Cs3TmBi2Se6", "space_group": "C2/m", "property": "relaxed structure and formation energy", "method": {"name": "r²SCAN+rVV10", "program": "Our DFT code, and our DFT code for spin–orbit coupling"}, "notes": ["A learned potential took the relaxation's first steps, and DFT finished it. No distortion of lower symmetry was looked for, except any that an order of spins or orbitals brings, so the crystal may be unstable against one.", "The values with spin–orbit coupling rest on a further run, with no atom moved. All the others leave it out. In our tests on four compounds of Pb, formation energies lay 0.12 eV per atom below measured enthalpies on average without the coupling, and 0.03 below with it.", "The hull is built from a list of measured and predicted phases of these elements, in the same method. Most of those were relaxed by a learned potential and then loosely by DFT, which in a few left the potential's cell as it was.", "A label such as Cs1 counts that element's sites, in the structure's order.", "Our list of phases has no other structure of this formula, so none was compared.", "Tm is calculated as trivalent, with its 4f electrons held in the core, so their moment and levels are left out. Its PAW file is pslibrary's, regenerated with an added f projector that was set by agreement with VASP.", "Without spin–orbit coupling, the gap in r²SCAN+rVV10 of a compound of Pb, Bi or Po can be far wider than the real one, as it is in PbTe and Bi₂Te₃.", "With spin–orbit coupling a gap in r²SCAN+rVV10 is usually too narrow, so it needn't be nearer the real one than the gap without."], "structure": {"cell": {"a": 7.389, "b": 12.793, "c": 8.658, "beta": 106.51}, "sites": [["Cs", "2a", 0, 0, 0], ["Cs", "4g", 0, 0.3293, 0], ["Tm", "2d", 0, 0.5, 0.5], ["Bi", "4h", 0, 0.1663, 0.5], ["Se", "4i", 0.2415, 0, 0.6912], ["Se", "8j", 0.2242, 0.3388, 0.6894]], "relaxed_in": "r²SCAN+rVV10", "before_relaxation": {"source": "a calculated one from the Alexandria database", "space_group": "C2/m", "cell": {"a": 7.521, "b": 13.025, "c": 8.721, "beta": 106.69}, "sites": [["Cs", "2a", 0, 0, 0], ["Cs", "4g", 0, 0.3299, 0], ["Tm", "2d", 0, 0.5, 0.5], ["Bi", "4h", 0, 0.1663, 0.5], ["Se", "4i", 0.2406, 0, 0.6892], ["Se", "8j", 0.2238, 0.3387, 0.6879]]}}, "values": {"formation_energy_eV_per_atom": -1.291, "energy_above_hull_meV_per_atom": 0, "band_gap_eV": 2.05, "gap_is_direct": false, "least_direct_gap_eV": 2.08, "density_g_per_cm3": 6.18, "volume_Å3_per_atom": 32.69, "magnetic_order_without_4f_moments": "none", "formation_energy_with_spin_orbit_eV_per_atom": -1.238, "band_gap_with_spin_orbit_eV": 1.5, "least_direct_gap_with_spin_orbit_eV": 1.55, "dimensions_of_bonding": 3, "is_polar": false, "nearest_neighbours_Å": {"Tm–Se": 2.85, "Bi–Se": 2.96, "Cs–Se": 3.54}, "neighbours": {"Cs1": "6 Se (4 at 3.54 and 2 at 3.61 Å)", "Cs2": "6 Se (2 at 3.54, 2 at 3.56 and 2 at 3.59 Å)", "Tm": "6 Se (4 at 2.85 and 2 at 2.86 Å) [TmSe₆ octahedron]", "Bi": "6 Se at 2.96 Å [BiSe₆ octahedron, angles 84 to 94°]", "Se1": "1 Tm at 2.86 Å, 2 Bi at 2.96 Å and 3 Cs (2 at 3.56 and 1 at 3.61 Å)", "Se2": "1 Tm at 2.85 Å, 2 Bi at 2.96 Å and 3 Cs (2 at 3.54 and 1 at 3.59 Å)"}, "lowest_mixture_of_other_formulas": [{"formula": "CsBiSe2", "space_group": "R-3m", "share_of_atoms": 0.667, "formation_energy_eV_per_atom": -0.924, "structure_is_by_analogy": true}, {"formula": "CsTmSe2", "space_group": "R-3m", "share_of_atoms": 0.333, "formation_energy_eV_per_atom": -2.023, "structure_is_by_analogy": true}], "energy_above_that_mixture_meV_per_atom": 0}, "notes_on_the_results": {"notes": ["Through its 6 Se, Tm shares edges with 6 Bi. Through its 6 Se, Bi shares edges with 3 Tm and 3 Bi. That count leaves out Cs.", "The formation energy is relative to bcc Cs, hcp Tm (with weak ferromagnetic 5d moments in r²SCAN+rVV10; another order or stacking of that metal may lie slightly lower), rhombohedral Bi and trigonal Se.", "Formation energies here have false steps from one lanthanide to the next. The energy above the hull mostly cancels these steps. These calculations overstate the lanthanides' contraction. In our r²SCAN tests against measured cells, insulators' volumes were typically 2% too large with Pr or Nd and 1 to 2% too small with Dy to Tm, against 0.5% too large with Y, La or Lu. Tm's empty 4f level may really lie below the conduction band, and narrow the gap.", "No moments survive from a start with parallel spins.", "The band gap is indirect, from the zone-boundary point k = (0, 1, 0.5) to the zone-boundary point k = (0, 0, 0.5). The least direct gap lies at the zone-boundary point k = (0, 0, 0.5). Here k is in the reciprocal axes of the conventional cell.", "The earlier builds can't add it with PAW files that hold 4f electrons in the core. The two runs' gaps are 1.50 eV with the coupling and 2.05 eV without it, and the gap that is given adds that change to the ground state's own."], "on_the_method": {"known_error": "On compounds with a large volume per atom in our tests, it missed measured formation enthalpies by 0.06 eV per atom and volumes by 1.7% on average. Its competing phases and elements may have used any of our builds. Put on one zero, their energies agreed within 0.13 meV per atom in nine of ten, but about one magnetic run in fifty ended in another state."}}, "run_times": {"relaxation_and_ground_state": ["The learned potential PET-OMat, first guess at the structure, which DFT may not use (12 atoms): 7 s on 4 vCPUs (AMD EPYC).", "Our DFT code, r²SCAN+rVV10 single point (12 atoms, 3×3×3 k-mesh, spin-polarised): 32 s on 4 vCPUs (Intel Xeon).", "Our DFT code, r²SCAN+rVV10 single point (12 atoms, 100 k-points): 18 s on 16 vCPUs (Intel Xeon).", "Our DFT code, r²SCAN+rVV10 relaxation (12 atoms, 3×3×3 k-mesh, 5 steps): 19 s on 16 vCPUs (Intel Xeon).", "Our DFT code, r²SCAN+rVV10 single point with band energies, 2 runs (12 atoms, 3×3×3 k-mesh): 15 s (bands at 56 k-points) and 26 s (bands at 77 k-points) on 16 vCPUs (Intel Xeon).", "Our DFT code, r²SCAN+rVV10 single point with band energies (12 atoms, 18 k-points, bands at 10 k-points): 18 s on 4 vCPUs (Intel Xeon).", "Our DFT code, r²SCAN+rVV10+SOC single point with band energies (12 atoms, 18 k-points, bands at 10 k-points, with a search for the band edges over many further k-points): 1.9 min on 4 vCPUs (Intel Xeon).", "Together these used 32 vCPU-minutes."]}}